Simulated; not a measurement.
{"formula": "Ti3Ni4Bi2Sb2", "space_group": "I-42m", "property": "refractive index and optical absorption", "method": {"name": "r²SCAN by independent particles, moved to HSE06's gap, without excitons, local fields, phonons or spin–orbit coupling", "program": "dft", "known_error": "In our tests on 54 crystals with direct gaps over 1.2 eV, it missed the refractive index measured below the gap by 3% on average, while Abbe numbers were about a quarter too high, and absorption near the edge was often only half the measured."}, "notes": ["If p, d or f levels of Bi and Sb form a band edge, spin–orbit coupling mixes them, which can brighten a weak or forbidden transition, though not one that parity forbids.", "The onsets share the error of HSE06's gap. In our tests on eight compounds of Cr, Fe, Co or Ni without moments, HSE06's gap was always wider than the measured one, by 0.5 to 2.3 eV, about as much as it lay above plain r²SCAN's."], "caution": "The crystal's structure or ground state is in some doubt; see the notes after the results.", "values": {"refractive_index_at_long_wavelengths": 4.52, "electronic_permittivity": 20.4, "refractive_index_at_589_nm": 4.77, "refractive_index_at_589_nm_by_polarisation": {"across c": 4.86, "along c": 4.61}, "birefringence_at_long_wavelengths": 0.025, "birefringence_at_589_nm": 0.246, "abbe_number": null, "onset_of_direct_absorption_at_1_per_μm_eV": 1.3, "onset_above_band_gap_eV": 0.62, "onset_of_direct_absorption_at_10_per_μm_eV": 1.47, "direct_absorption_at_589_nm_per_μm": 72, "efficiency_of_an_ideal_solar_cell_0.5_μm_thick_by_direct_absorption_percent": 13.5}, "structure": {"cell": {"a": 5.929, "c": 11.845}, "sites": [["Ti", "2a", 0, 0, 0], ["Ti", "4d", 0, 0.5, 0.25], ["Ni", "8i", 0.2351, 0.2351, 0.134], ["Bi", "4c", 0, 0.5, 0], ["Sb", "4e", 0, 0, 0.2635]], "relaxed_in": "r²SCAN", "starting_structure": "a calculated one from the Open Quantum Materials Database"}, "ground_state": {"method": "r²SCAN", "program": "dft", "energy_above_hull_meV_per_atom": 0, "magnetic_order": "none"}, "notes_on_the_results": {"notes": ["Every transition is moved up by 0.19 eV, which makes the least direct gap 1.14 eV, as in HSE06. The band gap in HSE06 is 0.68 eV, and without phonons nothing is absorbed between the two.", "The transition across r²SCAN's least direct gap, at Γ, is weak: its Kane energy 2|p|²/m is 0.06 eV, as a mean over polarisations (0.10 across c and 0.00 along c). That is summed over the 2 transitions within about 0.03 eV of the lowest. The first transition at that point whose mean Kane energy is 1 eV or more lies 1.60 eV higher.", "The polarisations' onsets lie close together: their spread, from where one reaches 1 per μm to where all do, is 0.06 eV.", "Up to 8 eV, the mean ε₂, smoothed, has peaks of 31 at 1.9 eV and 20 at 3.6 eV.", "Light of 589 nm lies above the direct gap, so the index there is the real part of a complex one, which we haven't tested and which can change fast with the wavelength. The mean index doesn't rise from 656 nm to 486, where it is 5.48 and 3.51, so it has no Abbe number.", "Sunlight (AM1.5G) offers 61.1 mA/cm² above the band gap of 0.68 eV, of which a film 500 nm thick on a mirror, with no reflection at its front, absorbs 37.5 by direct transitions. With only the radiative loss of a perfect absorber with that gap, a film's efficiency would be 13.5%. With so indirect a gap a real film also absorbs with a phonon's help, as silicon does, and could be far more efficient.", "Spin–orbit coupling, which is left out, narrows the band gap by 0.05 eV, but hardly changes the least direct one.", "The remaining notes are on the crystal's structure and ground state.", "Without spin–orbit coupling, a narrow gap in r²SCAN of a compound of Sb, Te, Hg or Tl can be too wide as well as too narrow."]}, "run_times": {"this_property": ["HSE06 single point with band energies (11 atoms, 75 k-points, bands at 6 k-points): 68 s on 16 vCPUs (AMD EPYC).", "r²SCAN single point with independent-particle optics, 2 runs (11 atoms, 147 k-points): 30 s (1 k-point for the optics, 51 empty bands) and 8.2 min (77 empty bands) on 4 vCPUs (AMD EPYC).", "Together these used 53 vCPU-minutes."]}}